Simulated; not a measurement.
{"formula": "Pr2Pt2In", "space_group": "P4/mbm", "property": "plasma frequency and Fermi velocity", "method": {"name": "r²SCAN", "program": "Our DFT code and BoltzTraP2 26.3.1", "known_error": "In our tests on 28 metals, its plasma frequencies missed the measured ones by 13% in the median and were mostly too high, most of all in the magnets Fe and FeSn, at 1.7 and 2.6 times the measured."}, "notes": ["BoltzTraP2 interpolated the bands from 576 irreducible k-points. The sums over the Fermi surface are at 300 K, without spin–orbit coupling. The plasma frequency is Drude's, unscreened. All electrons are taken to have one mean free path λ, which isn't calculated. Correlations that make electrons heavier are left out.", "The remaining notes are on the crystal's structure and ground state.", "Pr is calculated as trivalent, with its 4f electrons held in the core, so their moment and levels are left out. Its PAW file is pslibrary's, regenerated with an added f projector that was set by agreement with VASP.", "The ground state's values with spin–orbit coupling are our DFT code's without it, plus the changes that VASP finds in r²SCAN, since our DFT code can't add it with our PAW files that hold 4f electrons in the core."], "structure": {"cell": {"a": 7.877, "c": 3.905}, "sites": [["Pr", "4g", 0.1735, 0.6735, 0], ["Pt", "4h", 0.3718, 0.8718, 0.5], ["In", "2b", 0, 0, 0.5]], "relaxed_in": "r²SCAN", "starting_structure": "a calculated one from the Open Quantum Materials Database"}, "values": {"plasma_frequency_eV": 4.0, "rms_fermi_velocity_1e5_m_per_s": 4.77, "resistivity_times_mean_free_path_1e-16_ohm_m2": 16.1, "lowest_plasma_frequency_eV": 3.83, "highest_plasma_frequency_eV": 4.33, "resistivity_times_mean_free_path_along_best_axis_1e-16_ohm_m2": 15.1, "resistivity_times_mean_free_path_along_worst_axis_1e-16_ohm_m2": 16.6}, "ground_state": {"method": "r²SCAN", "program": "our DFT code", "energy_above_hull_meV_per_atom": 33, "magnetic_order_without_4f_moments": "none"}, "notes_on_the_results": {"notes": ["The plasma frequency is 3.83 eV in the ab plane and 4.33 along c, with a root mean square of 4.00. On their own k-mesh, these sums have 0.65 states per eV and atom at the Fermi level.", "The resistivity times λ is 16.6 × 10⁻¹⁶ Ω m² in the ab plane and 15.1 along c, with a harmonic mean of 16.1."]}, "run_times": {"this_property": ["Our DFT code, r²SCAN single point with band energies (10 atoms, 180 k-points, bands at 42 k-points): 26 s on 4 vCPUs (AMD EPYC).", "Our DFT code, r²SCAN single point with band energies, 6 runs (10 atoms, 180 k-points): from 11 s (bands at 100 k-points) to 24 s (bands at 576 k-points) on 16 vCPUs (AMD EPYC), summing to 1.8 min.", "BoltzTraP2, band interpolation and Boltzmann transport, 4 runs (10 atoms, 8 bands): from 3 s (42 irreducible k-points) to 7 s (576 irreducible k-points) on 4 vCPUs (AMD EPYC), summing to 19 s.", "Together these used 32 vCPU-minutes."]}}